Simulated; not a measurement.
{"formula": "Cr", "space_group": "Im-3m", "property": "the elastic constants, and the bulk, shear and Young's moduli, in HSE06+D3", "method": {"name": "small strains in HSE06, starting from the crystal as relaxed in HSE06+D3", "program": "dft", "run_in": "HSE06+D3", "in_general": "The crystal is relaxed in HSE06, with D3 dispersion if its ground state is in HSE06+D3 or has layers, chains or molecules, and strained slightly along each independent direction, in its magnetic order. Each cell's atoms are relaxed on a coarse k-mesh, and r²SCAN's change of stress on a fine one corrects for that, except in magnetic, correlated or nearly gapless insulators. The moduli are Hill's means at 0 K. The DFT code relaxes the crystal and each strained cell's atoms, and gives the stresses. Our own scripts combine them and fit the constants."}, "caution": "Some of these results are doubtful; see the notes after them.", "structure": {"cell": {"a": 2.995}, "sites": [["Cr", "2a", 0, 0, 0]], "relaxed_in": "HSE06+D3", "starting_structure": "a measured one from the Crystallography Open Database"}, "values": {"bulk_modulus_in_HSE06+D3_in_GPa": 116, "shear_modulus_in_HSE06+D3_in_GPa": 123, "Young's_modulus_in_HSE06+D3_in_GPa": 273}, "notes_on_the_results": {"notes": ["The DFT code strained the relaxed crystal in HSE06+D3. Its largest moment is 3.07 μB. Its stresses are corrected for a coarse k-mesh by runs of r²SCAN+rVV10. r²SCAN has next to no gap there, so that correction is rough. HSE06 is poor for d metals. In a magnetic alloy or element, HSE06+D3 has several states of the d orbitals, and one of lower symmetry may lie below this one. In our tests in HSE06 one did in four of eight such metals, by 0.04 to 0.21 eV per atom.", "Elastic constants in GPa (atoms relaxed under strains of about 2%): C₁₁ = 285, C₁₂ = 31.2, C₄₄ = 121.", "A polycrystal, by Hill's mean: bulk modulus 116 GPa, shear modulus 123 GPa, Young's modulus 273 GPa, Poisson's ratio 0.11.", "With 2,000 k-points on the coarse mesh in place of 1,458, the bulk and shear moduli are 116 and 123 GPa, and single strains' stiffnesses move by up to 1%.", "Held at the hybrid's lattice and not its own, and with its atoms relaxed, r²SCAN+rVV10 gives a bulk modulus of 92.4 GPa and a shear modulus of 115 GPa."], "on_the_method": {"caveats": ["The DFT code strained the relaxed crystal in HSE06+D3. Its largest moment is 3.07 μB. Its stresses are corrected for a coarse k-mesh by runs of r²SCAN+rVV10.", "With 2,000 k-points on the coarse mesh in place of 1,458, the bulk and shear moduli are 116 and 123 GPa, and single strains' stiffnesses move by up to 1%.", "r²SCAN has next to no gap there, so that correction is rough. HSE06 is poor for d metals. In a magnetic alloy or element, HSE06+D3 has several states of the d orbitals, and one of lower symmetry may lie below this one. In our tests in HSE06 one did in four of eight such metals, by 0.04 to 0.21 eV per atom."]}}, "run_times": {"this_calculation": ["r²SCAN+rVV10 relaxation in a fixed cell for the elastic constants, 3 runs (2 atoms, 27×27×27 k-mesh, spin-polarised, 1 step): 13 to 25 s each on 16 vCPUs, summing to 62 s.", "HSE06+D3 relaxation in a fixed cell for the elastic constants, 3 runs (2 atoms, 1,458 k-points, spin-polarised, 1 step): 32 s to 2.4 min each on 16 vCPUs (AMD EPYC), summing to 4.1 min.", "r²SCAN+rVV10 single point for the elastic constants, 6 runs (2 atoms, spin-polarised): from 3 s (1,458 k-points) to 15 s (27×27×27 k-mesh) on 4 vCPUs (Intel Xeon), summing to 57 s.", "r²SCAN+rVV10 single point for the elastic constants, 2 runs (2 atoms, 27×27×27 k-mesh, spin-polarised): 28 to 32 s each on 16 vCPUs.", "HSE06+D3 single point for the elastic constants, 2 runs (2 atoms, 2,000 k-points, spin-polarised): 3.1 to 4.1 min each on 16 vCPUs.", "Together these used 3.6 vCPU-hours."]}}